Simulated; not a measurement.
{"film": "amorphous In–Ga–Zn oxide (In:Ga:Zn = 2:1:1)", "defect": "two H in an oxygen vacancy", "method": "Plane-wave PAW DFT in VASP 6.6.1, with the potentials In_d, Ga_d_GW, Zn, O and H, at 450 eV, in a periodic amorphous cell of about 72 metal atoms, made self-consistent at the one k-point (¼, ¼, ¼). Each run begins with a rough one in PBEsol, which in a charged cell gives a BRMIX warning, as it starts from neutral atoms. Every run is a single point at a structure that r²SCAN relaxed in our DFT code, in a cell that a learned potential had quenched. A defect's structure is a minimum from a search about one site. It needn't be the lowest there, nor its charge the stable one. The cell has one defect for about 100 O, and a uniform background cancels any charge. Its O are matched to the perfect film's by the least movement, which also names any vacant site, and a distance from the defect is from the nearest of that site and its H. r²SCAN and LAK are meta-GGAs, and HSE06 is a screened hybrid. A shift is a core electron's binding energy, as XPS sees it, less its element's mean in the perfect cell. An initial-state shift has no hole, and is that of the depth of r²SCAN's 1s level, for the metals too. A shift with the hole comes from the cost in total energy of taking an electron from one atom's O 1s, In 3d, Ga 2p or Zn 2p shell and out of the cell, while the valence electrons relax, without spin, and the atoms and the other core electrons are held. That cost less the 1s level's depth is set against its mean over eight O, or two atoms of that metal, drawn at random from the perfect cell, and the difference is added to the initial-state shift. A defect's cell is aligned with the perfect one on the levels of the half of the atoms that lie furthest from the defect. The atoms described are any hydroxyl's O, the nearest metal to any H on metal and, where electrons are trapped, the nearby metal or pair of metals whose spheres gain most s electrons in r²SCAN. Beside an H, those must also match the metals that hold the electrons in our DFT code. If that leaves no O or no metal, the most changed one is added, which is that within 4 Å whose 1s level the defect moves most, up or down. In, Ga and Zn count as bonded to O within 2.65, 2.35 and 2.5 Å, and to H within 2.45, 2.2 and 2.25, and H to O within 1.3.", "film's_making": "The film is modelled by 8 cubic, periodic and stoichiometric cells of 171 atoms, with no surface and no hydrogen of their own. A learned potential cooled each from a melt, at 10 K/ps from 1,900 to 700 K, at no pressure. r²SCAN relaxed the cells to zero pressure, though a cube keeps a shear stress of about 1 GPa, and aged them: it put a vacancy (neutral, and +2) or a proton at each O, or a hydride beside each metal atom, relaxed, undid that and relaxed again, and kept any form that was over 0.04 eV lower with no O–O or metal–metal bond. A wider search can still find lower ones. A sputtered or ALD film isn't made so, and its structure may differ.", "known_errors": "An initial-state shift can have the wrong sign beside a defect: in our first 450 or so defects, r²SCAN's hole added 0.4 to 1.0 eV at a hydroxyl, and took 0.3 to 1.0 eV from a metal with trapped electrons, 0.2 ± 0.1 from a hydride's metal and 0.1 ± 0.2 from an O beside a vacancy. Beside a charged defect that was alone, with no free carriers, the shifts would be roughly 0.2 eV higher for each positive charge and lower for each negative one, which can be 100% of them, and that isn't added. The few drawn atoms leave the zero of the shifts with a hole unsure by about 0.04 eV, or 8% of a shift of 0.5 eV. In five defects' cells, a cutoff of 600 eV or four k-points moved r²SCAN's shifts by at most 0.01 eV, or 2% of their mean size. Between gases, such shifts were within about 5% of those of PySCF with all electrons, though each metal had only two or three gases. No larger cell was tried, and no second code has repeated a film.", "lab_check": "Against hydroxyls' measured O 1s shifts in eight crystalline hydroxides and oxyhydroxides, r²SCAN's were 14% (0.16 eV) off on average, mostly too small, which passes our bar of 25%. LAK's and HSE06's were 12% off. In amorphous InGaZnO₄, ZnGa₂O₄ and ZnAl₂O₄, seven separations of O 1s from a metal's line, less the same in that metal's own oxide, were 92% (0.23 eV) off in r²SCAN, which misses that bar, though the sources themselves scatter by 0.1 to 0.3 eV. The shifts of metal–metal bonds in GaSe and InSe had the right sign and were 33% too small, but are too few for a test. No shift at a vacancy or a hydride was checked.", "series": "XPS shifts: pairs of H in oxygen vacancies in amorphous In–Ga–Zn oxide (In:Ga:Zn = 2:1:1)", "cell": {"name": "cell 8, site 147", "atoms_with_no_defect": "In36 Ga18 Zn18 O99", "side_Å": 12.94, "film's_density_g/cm³": 6.1}, "charge": "+2", "hydrogen_is": "one H on metal and a hydroxyl", "metals_about_the_vacant_site_in_the_perfect_film": "InGa2Zn", "atoms_within_4_Å_of_the_defect_or_described_below,_by_their_numbers_in_this_cell,_xyz_in_Å": "the vacant site: 0.09 -0.11 0.09; H 170: 0.00 0.00 0.00; H 171: 1.24 -1.50 -1.18; O 168: 1.20 -2.09 -1.96; Ga 45: 1.12 0.39 1.34; Zn 65: -1.68 -0.25 1.05; In 14: 0.60 1.48 -1.32; O 121: 2.52 -0.33 0.26; O 90: -0.56 0.73 2.29; O 91: 1.50 -2.99 0.93; O 74: 1.39 2.19 0.57; Ga 47: -0.23 -3.01 0.44; In 4: 2.90 -3.56 -1.44; In 32: 2.03 -0.73 -3.62; O 101: -1.26 -2.43 -0.94; O 158: 3.68 -1.68 -2.33; In 34: -0.73 -2.43 -2.93; O 155: -0.68 0.55 -2.66; O 105: 2.44 0.93 -2.33; O 122: -1.54 -2.14 1.57; O 106: -3.01 0.34 -0.23; In 18: 4.05 0.05 -1.16; O 118: -1.39 2.89 -0.26; O 110: 1.86 -0.46 2.82; In 28: 3.26 -1.78 1.58; O 127: 0.50 -1.72 -4.63; O 164: 4.16 -3.07 0.18; In 1: -2.73 0.17 -2.49; O 85: 1.52 -5.18 -1.64; In 7: 0.02 3.75 1.09", "atoms": [{"line": "O 1s of atom 168", "is": "a hydroxyl's O", "neighbours_(and_how_many_O_each_metal_has)": "In at 2.18 Å (5 O), In at 2.30 Å (6 O), In at 2.31 Å (5 O); H at 0.973 Å", "from_the_defect_Å": 0.97, "in_the_perfect_film": "Ga at 1.98 Å (5 O), In at 2.11 Å (5 O), In at 2.20 Å (6 O), In at 2.32 Å (6 O)", "moved_from_there_Å": 0.28, "initial-state_shift_in_r²SCAN_eV": 0.97, "of_which_the_change_from_the_perfect_film_eV": 0.85, "shift_with_the_hole_eV": {"r²SCAN": 1.59, "LAK": 1.75, "HSE06": 1.61}}, {"line": "Ga 2p of atom 45", "is": "the nearest metal to an H on metal", "neighbours": "O at 1.86, 1.91, 1.96 and 1.97 Å; H at 1.79 Å; nearest metal Zn at 2.88 Å", "from_the_defect_Å": 1.7, "in_the_perfect_film": "O at 1.82, 1.86, 1.90, 1.93 and 2.31 Å; nearest metal In at 2.97 Å", "moved_from_there_Å": 0.19, "initial-state_shift_in_r²SCAN_eV": 0.63, "of_which_the_change_from_the_perfect_film_eV": 0.2, "shift_with_the_hole_eV": {"r²SCAN": 0.42, "LAK": 0.47, "HSE06": 0.46}}], "other_atoms_within_4_Å": {"columns": "the atom (and its neighbours), its distance from the defect in Å, its initial-state shift in r²SCAN, and the change in that from the perfect film, in eV", "rows": ["Zn 65 (3 O and 1 H, was 4 O) 1.99 0.94 0.61", "In 14 (4 O and 1 H, was 6 O) 2.07 0.60 0.35", "O 121 (In2Ga) 2.26 -0.31 0.14", "O 90 (Ga2Zn, was Ga2Zn2) 2.45 0.47 0.16", "O 91 (InGa2, was In2Ga2) 2.60 0.00 -0.42", "O 74 (In3Ga) 2.65 1.15 0.07", "Ga 47 (4 O, was 5 O) 2.66 0.25 -0.06", "In 4 (5 O, was 6 O) 2.66 0.33 0.10", "In 32 (6 O) 2.68 0.32 0.02", "O 101 (In2Ga, was In3Ga) 2.68 0.17 0.18", "O 158 (In4) 2.70 -0.32 -0.17", "In 34 (5 O) 2.79 0.17 -0.05", "O 155 (In3) 2.80 0.17 0.27", "O 105 (In4) 2.95 0.04 0.05", "O 122 (In2GaZn) 3.00 0.30 0.26", "O 106 (In2GaZn) 3.03 0.68 0.18", "In 18 (6 O) 3.21 -0.49 0.03", "O 118 (In3, was In4) 3.22 0.20 -0.06", "O 110 (In3Ga) 3.28 0.17 0.02", "In 28 (6 O) 3.44 -0.24 -0.12", "O 127 (In3Ga, was In3GaZn) 3.53 0.57 -0.05", "O 164 (In3) 3.59 -0.31 0.13", "In 1 (5 O, was 6 O) 3.70 0.35 0.18", "O 85 (InGaZn) 3.71 -0.08 0.13", "In 7 (5 O) 3.91 0.35 -0.05"]}, "initial-state_shifts_in_r²SCAN_of_the_cell's_97_O_other_than_a_hydroxyl's": {"mean_change_from_the_perfect_film_of_the_15_within_4_Å_eV": 0.06, "greatest_eV": {"here": 1.15, "at_the_same_sites_in_the_perfect_film": 1.08}, "number_over_+0.8_eV": {"here": 1, "at_the_same_sites_in_the_perfect_film": 3}}, "rough_addition_to_the_shifts_beside_the_defect_if_it_were_alone,_with_no_background_or_free_carriers,_as_a_point_charge_in_the_film's_calculated_static_permittivity_eV": 0.37, "mean_seconds_for_one_hole_on_16_vCPUs,_with_the_last_two_starting_from_r²SCAN's_orbitals": {"the start in PBEsol": 194, "r²SCAN": 318, "LAK": 463, "HSE06": 2551}, "run_times": ["r²SCAN ground state, with core levels and field gradients, in VASP, 2 runs (171 to 172 atoms): 438 to 1,074 s each on 16 vCPUs (AMD EPYC, Intel Xeon).", "single points with a core hole in r²SCAN, then LAK, then HSE06, in VASP, 2 runs (172 atoms): 3,510 to 3,546 s each on 16 vCPUs (AMD EPYC).", "LAK ground state, with core levels and field gradients, in VASP (172 atoms): 921 s on 16 vCPUs (AMD EPYC).", "HSE06 ground state, with core levels and field gradients, in VASP (172 atoms): 3,734 s on 16 vCPUs (AMD EPYC)."]}